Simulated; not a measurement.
{"formula": "Sr3Ni2Sb4", "space_group": "C2/m", "property": "relaxed structure and formation energy", "method": {"name": "r²SCAN+rVV10", "program": "dft"}, "notes": ["A learned potential took the relaxation's first steps, and DFT finished it. No distortion of lower symmetry was looked for, except any that an order of spins or orbitals brings, so the crystal may be unstable against one.", "The values with spin–orbit coupling rest on a further run, with no atom moved. All the others leave it out.", "The hull is built from a list of measured and predicted phases of these elements, in the same method. Most of those were relaxed by a learned potential and then loosely by DFT, which in a few left the potential's cell as it was.", "In our tests the cohesive energies of 22 transition metals missed by 0.4 eV per atom on average, and a compound carries its elements' errors in proportion.", "The states at the Fermi level are averaged over about 0.1 eV.", "A label such as Sr1 counts that element's sites, in the structure's order.", "Our list of phases has no other structure of this formula, so none was compared."], "values": {"formation_energy_eV_per_atom": -0.759, "energy_above_hull_meV_per_atom": 90, "cohesive_energy_eV_per_atom": 3.74, "band_gap_eV": 0.0, "states_at_fermi_level_per_eV_per_atom": 0.28, "unenhanced_sommerfeld_coefficient_mJ_per_K2_per_mol_of_atoms": 0.66, "density_g_per_cm3": 5.88, "volume_Å3_per_atom": 27.23, "magnetic_order": "none", "formation_energy_with_spin_orbit_eV_per_atom": -0.759, "band_gap_with_spin_orbit_eV": 0.0, "states_at_fermi_level_with_spin_orbit_per_eV_per_atom": 0.27, "dimensions_of_bonding": 3, "is_polar": false, "nearest_neighbours_Å": {"Ni–Sb": 2.41, "Sr–Ni": 3.17, "Sr–Sb": 3.36}, "neighbours": {"Sr1": "8 Sb (2 at 3.36, 4 at 3.52 and 2 at 3.61 Å) and 4 Ni at 3.47 Å", "Sr2": "4 Ni (1 at 3.17, 1 at 3.33 and 2 at 3.78 Å) and 8 Sb at 3.40 to 3.87 Å", "Ni": "3 Sb (1 at 2.41 and 2 at 2.45 Å) and 6 Sr at 3.17 to 3.78 Å", "Sb1": "2 Ni at 2.45 Å (135° apart), 1 Sb at 3.04 Å and 6 Sr at 3.36 to 3.54 Å", "Sb2": "1 Ni at 2.41 Å, 2 Sb at 2.94 Å and 6 Sr at 3.43 to 3.87 Å"}, "lowest_mixture_of_other_formulas": [{"formula": "Sr5Sb4", "space_group": "Cmce", "share_of_atoms": 0.6, "formation_energy_eV_per_atom": -1.254, "structure_is_by_analogy": true}, {"formula": "NiSb", "space_group": "P6_3/mmc", "share_of_atoms": 0.356, "formation_energy_eV_per_atom": -0.273, "structure_is_from": "the Materials Project"}, {"formula": "Ni", "share_of_atoms": 0.044}], "energy_above_that_mixture_meV_per_atom": 90}, "structure": {"cell": {"a": 12.176, "b": 4.536, "c": 8.961, "beta": 97.9}, "sites": [["Sr", "2a", 0, 0, 0], ["Sr", "4i", 0.348, 0, 0.3447], ["Ni", "4i", 0.4024, 0, 0.7197], ["Sb", "4i", 0.073, 0, 0.3752], ["Sb", "4i", 0.2801, 0, 0.9096]], "relaxed_in": "r²SCAN+rVV10", "before_relaxation": {"source": "a calculated one from the Alexandria database", "space_group": "C2/m", "cell": {"a": 12.334, "b": 4.585, "c": 9.048, "beta": 97.75}, "sites": [["Sr", "2a", 0, 0, 0], ["Sr", "4i", 0.3484, 0, 0.3469], ["Ni", "4i", 0.4051, 0, 0.7221], ["Sb", "4i", 0.0732, 0, 0.3751], ["Sb", "4i", 0.2784, 0, 0.9076]]}}, "notes_on_the_results": {"notes": ["The formation energy is relative to fcc Sr (ferromagnetic in r²SCAN+rVV10, unlike the real metal; the moments lower that metal by about 8 meV per Sr atom), ferromagnetic fcc Ni and rhombohedral Sb.", "No lower state came from starting with parallel or opposed spins.", "It has no gap, as the valence and conduction bands overlap, by at least 0.32 eV.", "With spin–orbit coupling it has no gap, as the valence and conduction bands overlap by at least 0.27 eV. Without it there is none, as they overlap by at least 0.32 eV. The two overlaps come from different k-points, so a change in them needn't all be the coupling's."], "on_the_method": {"known_error": "On compounds with a large volume per atom in our tests, it missed measured formation enthalpies by 0.06 eV per atom and volumes by 1.7% on average. Its competing phases and elements may have used any of our builds. Put on one zero, their energies agreed within 0.13 meV per atom in nine of ten, but about one magnetic run in fifty ended in another state."}}, "run_times": {"relaxation_and_ground_state": ["The learned potential PET-OMat, first guess at the structure, which DFT may not use (9 atoms): 7 s on 4 vCPUs (AMD EPYC).", "r²SCAN+rVV10 single point, 3 runs (9 atoms): from 21 s (162 k-points, light settings) to 25 s (50 k-points, spin-polarised) on 4 vCPUs (Intel Xeon), summing to 70 s.", "r²SCAN+rVV10 single point, 10 runs: from 6 s (9 atoms, 192 k-points, light settings) to 41 s (18 atoms, 96 k-points, spin-polarised, light settings) on 16 vCPUs, summing to 2.8 min.", "r²SCAN+rVV10 relaxation (9 atoms, 162 k-points, 5 steps): 11 s on 16 vCPUs (AMD EPYC).", "r²SCAN+rVV10 single point with band energies, 3 runs (9 atoms, 200 k-points): from 11 s (bands at 30 k-points) to 15 s (bands at 46 k-points) on 16 vCPUs (Intel Xeon), summing to 41 s.", "r²SCAN+rVV10 single point with density of states (9 atoms, 96 k-points, 768-point k-mesh for the density of states): 14 s on 16 vCPUs (AMD EPYC).", "r²SCAN+rVV10+SOC single point with density of states (9 atoms, 96 k-points, 768-point k-mesh for the density of states): 48 s on 16 vCPUs (Intel Xeon).", "r²SCAN+rVV10+SOC single point with band energies (9 atoms, 96 k-points, bands at 13 k-points): 25 s on 16 vCPUs (Intel Xeon).", "Together these used 87 vCPU-minutes."]}}